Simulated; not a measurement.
{"formula": "Cs2Cu2CrTe4", "space_group": "C2/m", "property": "orbital make-up of the electronic states", "method": {"name": "r²SCAN+rVV10, with Löwdin's projections of the states", "program": "our DFT code", "known_error": "In our tests on 61 crystals, our DFT code and VASP agreed within 0.05 eV on a centre and 1 point on a share nine times in ten, but another choice of orbitals often changes a share by 10 to 60% of itself, and typically moves a centre by 0.1 eV, or by 0.3 for an early metal's d and 0.7 for a metal's p."}, "notes": ["Our DFT code projects the states on free atoms' orbitals, made orthogonal by Löwdin's method, and our own script averages over energy, so counts and shares are approximate.", "A shell's centre is the mean energy of the middle 80% of its filled states, over all its element's atoms, and its marks are the means around their 10% and 90% points. Its count includes its share of the bonds, so a formally empty shell has one too.", "Energies are from the Fermi level, and states are counted down to −12 eV, or −17 for Cs 5p, Cr 3d, Te 5s and Te 5p. A shell may have gaps between its marks, so its centre is a mean and needn't be a level. Weight in a distant band can pull a mark far out, and the centre too.", "Densities of states are of both spins, and are converged to about 5%, except beside narrow peaks and in dips. Those at the Fermi level are averaged over about 0.1 eV, so beside a steep edge they take in its tail.", "The empty d shell of Cs isn't projected on, though those of Ca, Sr and Ba are. So the other atoms' figures take in part of that weight, and can read up to about a fifth higher than they would beside one of those three.", "The rest of the states lies in shells that aren't named, such as most elements' outer s, or in no orbital, as between the atoms. Most metals' empty p shells aren't projected on, so their neighbours' counts and shares take in part of that weight.", "These states are calculated without spin–orbit coupling, which would split Cs 5p and Te 5p.", "The remaining notes are on the crystal's structure and ground state.", "r²SCAN+rVV10 can give a metal moments that are too large, or that the real one lacks, and can choose the wrong order."], "caution": "The crystal's structure or ground state is in some doubt; see the notes after the results.", "values": {"filled_shells": {"Cs 5p": {"electrons_per_atom": 6.0, "centre_eV": -9.2, "lower_mark_eV": -9.7, "upper_mark_eV": -8.9}, "Cu 3d": {"electrons_per_atom": 9.8, "centre_eV": -2.41, "lower_mark_eV": -3.5, "upper_mark_eV": -1.1}, "Cr 3d": {"electrons_per_atom": 4.8, "centre_eV": -2.05, "lower_mark_eV": -3.7, "upper_mark_eV": -1.0}, "Te 5s": {"electrons_per_atom": 1.8, "centre_eV": -11.03, "lower_mark_eV": -11.8, "upper_mark_eV": -8.1}, "Te 5p": {"electrons_per_atom": 4.8, "centre_eV": -2.47, "lower_mark_eV": -4.5, "upper_mark_eV": -0.5}}, "states_at_the_fermi_level_per_eV_per_atom": 0.3, "mean_states_per_eV_per_atom_in_ranges_from_the_fermi_level": {"−1.5 to 0 eV": 0.81, "−0.3 to 0 eV": 0.4, "0 to 0.3 eV": 0.23, "0 to 1.5 eV": 0.21}, "shares_at_the_fermi_level_percent": {"Te 5p": 70, "Cu 3d": 21, "Cr 3d": 3, "Te 5s": 1, "the rest": 6}, "states_at_the_fermi_level_per_eV_per_atom_of_its_element": {"Cu 3d": 0.28, "Cr 3d": 0.071, "Te 5s": 0.004, "Te 5p": 0.47}}, "structure": {"cell": {"a": 15.635, "b": 4.11, "c": 8.76, "beta": 108.32}, "sites": [["Cs", "4i", 0.1315, 0, 0.5583], ["Cu", "4i", 0.3049, 0, 0.0125], ["Cr", "2a", 0, 0, 0], ["Te", "4i", 0.1858, 0, 0.164], ["Te", "4i", 0.4764, 0, 0.1965]], "relaxed_in": "r²SCAN+rVV10", "starting_structure": "a calculated one from the Alexandria database"}, "ground_state": {"method": "r²SCAN+rVV10", "program": "our DFT code", "energy_above_hull_meV_per_atom": 9, "magnetic_order": "ferromagnetic", "kind_of_order_is_decided_in_this_method": false}, "notes_on_the_results": {"notes": ["Within 1.5 eV of the Fermi level the density of states, per eV and atom and averaged over about 0.1 eV, is highest (1.15) at the lower end of that range. Within 1.5 eV of the Fermi level it is lowest (0.018) at +0.85 eV.", "The remaining notes are on the crystal's structure and ground state.", "The magnetic order is undecided, since the lowest states are too close to rank with confidence."]}, "run_times": {"this_property": ["Our DFT code, r²SCAN+rVV10 single point with density of states (9 atoms, 405 k-points, 2,312-point k-mesh for the density of states, spin-polarised): 4.3 min on 16 vCPUs (Intel Xeon)."]}}